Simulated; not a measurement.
{"formula": "C12H14Cl4N4O2Pt", "space_group": "P-1", "property": "band gap under pressure", "method": {"name": "r²SCAN+rVV10, from cells of slightly less and more volume with the shape and atoms relaxed, at 0 K", "program": "dft", "known_error": "In our tests of r²SCAN on nine mostly stiff crystals without moments, the gap's dE/d ln V was on average 1.0 eV from the measured one and its dE/dP 7 meV per GPa, though a soft crystal's error per GPa can be many times that."}, "notes": ["Its molecules, chains or layers are only weakly bound to one another, so the modulus, and any slope per GPa, is rough.", "The slopes leave out spin–orbit coupling, which can change them.", "The remaining notes are on the crystal's structure and ground state.", "With spin–orbit coupling a gap in r²SCAN+rVV10 is usually too narrow, so it needn't be nearer the real one than the gap without."], "caution": "The crystal's structure or ground state is in some doubt; see the notes after the results.", "values": {"gap_slope_with_pressure_meV_per_GPa": 71.2, "gap_slope_with_log_volume_eV": -1.13, "least_direct_gap_slope_with_log_volume_eV": -1.4, "hydrostatic_bulk_modulus_GPa": 15.8}, "structure": {"cell": {"a": 6.832, "b": 7.326, "c": 8.307, "alpha": 89.14, "beta": 73.75, "gamma": 88.23}, "sites": [["Pt", "1a", 0, 0, 0], ["C", "2i", 0.0107, 0.3226, 0.6556], ["C", "2i", 0.0946, 0.7671, 0.4403], ["C", "2i", 0.0876, 0.6388, 0.1775], ["C", "2i", 0.2277, 0.3804, 0.5914], ["C", "2i", 0.2934, 0.8143, 0.3665], ["C", "2i", 0.2875, 0.6876, 0.1096], ["O", "2i", 0.3031, 0.4667, 0.6853], ["N", "2i", 0.3301, 0.3366, 0.4345], ["N", "2i", 0.3833, 0.7724, 0.2056], ["H", "2i", 0.0297, 0.8003, 0.5716], ["H", "2i", 0.0063, 0.5708, 0.1029], ["H", "2i", 0.2675, 0.2678, 0.3574], ["H", "2i", 0.3855, 0.884, 0.4316], ["H", "2i", 0.3722, 0.6645, 0.9802], ["H", "2i", 0.4726, 0.3879, 0.3865], ["H", "2i", 0.4694, 0.1874, 0.8473], ["Cl", "2i", 0.2033, 0.1886, 0.1016], ["Cl", "2i", 0.2687, 0.9517, 0.7622]], "relaxed_in": "r²SCAN+rVV10", "starting_structure": "a measured one from the Crystallography Open Database"}, "ground_state": {"method": "r²SCAN+rVV10", "program": "dft", "energy_above_hull_meV_per_atom": 199, "band_gap_eV": 1.75, "band_gap_with_spin_orbit_eV": 1.5, "magnetic_order": "none"}, "notes_on_the_results": {"notes": ["With 2% less and more volume (steps of 0.02 in ln V), and the shape and atoms relaxed, the pressure changes by +0.34 and −0.29 GPa, which is a bulk modulus of 15.8 GPa. Each 1% of volume changes a by 0.11%, b by 0.58% and c by 0.31%, and the angles too.", "The r²SCAN+rVV10 gap changes by +21 meV when squeezed and by −24 meV when stretched, so dE/d ln V is −1.13 eV and dE/dP is 71.2 meV per GPa.", "The least direct gap changes by +29 meV when squeezed and by −27 meV when stretched, so its dE/d ln V is −1.40 eV and its dE/dP is 88.4 meV per GPa.", "The remaining notes are on the crystal's structure and ground state.", "In our tests on crystals of molecules, so narrow a gap in r²SCAN+rVV10 was typically 25 to 40% narrower than HSE06's."]}, "run_times": {"this_property": ["r²SCAN+rVV10 relaxation in a fixed cell, 11 runs (37 atoms, 120 k-points): from 21 s (4 steps) to 1.8 min (8 steps) on 16 vCPUs, summing to 12 min.", "r²SCAN+rVV10 single point with band energies, 3 runs (37 atoms, 24 k-points): from 12 s to 16 s (both of those: bands at 49 k-points) on 16 vCPUs (Intel Xeon), summing to 44 s.", "Together these used 3.5 vCPU-hours."]}}